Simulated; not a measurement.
{"formula": "LiEuSb", "space_group": "Pnma", "property": "surface energy and work function", "of": {"face": "(1 0 1)", "termination": "Li, with Sb at 0.27 Å beneath it as cut"}, "method": {"name": "r²SCAN+rVV10 on a slab", "program": "dft", "known_error": "In our r²SCAN tests on four faces of Fe and Ni, work functions were 0.25 to 1.0 eV too low, and Fe's mean surface energy matched measurement; other magnets' are untested."}, "notes": ["The slab was started in the crystal's magnetic order, and no other was tried at the face.", "The surface stress is rough: in our test on one face of a metal, it went from 0.8 to 1.9 N/m with the mesh and the thickness.", "The moments are sizes, for each element's outermost atoms, however deep those lie. Each is within a sphere whose radius is about 0.4 of its atom's shortest bond, so a change in that bond at the face changes the value by that alone.", "The cut breaks 11.1 Eu–Sb (3.36 to 3.63 Å), 11.1 Li–Eu (3.23 to 3.28 Å), 11.1 Li–Sb (2.87 to 3.04 Å) and 1.9 Eu–Eu (3.95 Å) bonds per nm², for the two new faces together.", "The slab is bare and stoichiometric. A learned potential (PET-OMat) chose its cut and starting positions, from which r²SCAN+rVV10 relaxed it. A reconstruction may have been missed, and no other thickness was tried.", "The values leave out spin–orbit coupling.", "The remaining notes are on the crystal's structure and ground state.", "r²SCAN can make the volume of a compound of divalent Eu 5% too small."], "caution": "Some of these results are doubtful; see the notes after them.", "values": {"surface_energy_J_per_m2": 0.89, "work_function_eV": 3.52, "tensile_surface_stress_averaged_over_directions_N_per_m": 0.3, "outer_atoms_move_out_from_slab_middle_A": {"Li": -0.1}, "moment_within_spheres_of_topmost_atoms_μB": {"Eu": 6.89}, "their_moment_within_spheres_in_the_crystal_μB": {"Eu": 6.89}}, "structure": {"cell": {"a": 7.79, "b": 4.749, "c": 8.296}, "sites": [["Li", "4c", 0.164, 0.25, 0.0772], ["Eu", "4c", 0.0034, 0.25, 0.7118], ["Sb", "4c", 0.2737, 0.25, 0.4078]], "relaxed_in": "r²SCAN+rVV10", "starting_structure": "a calculated one from the Materials Project", "slab": {"atoms": 24, "thickness_A": 11.4, "surface_cell": {"a": 4.75, "b": 11.38, "gamma": 90.0}}}, "ground_state": {"method": "r²SCAN+rVV10", "program": "dft", "energy_above_hull_meV_per_atom": 0, "magnetic_order": "ferromagnetic"}, "notes_on_the_results": {"notes": ["Those differ slightly, which adds to the error of any difference between the runs, and can by itself fail a check.", "Another cut of this face gives 0.85 J/m².", "The remaining notes are on the crystal's structure and ground state.", "r²SCAN puts europium's filled 4f states too high, which often closes a gap, and then makes its magnetic order unreliable. In that functional the crystal's electrons nearly fill whole bands, so the real one may well be a semiconductor.", "Spin–orbit coupling takes the ground state's density of states at the Fermi level from 0.15 to 0.70 per eV per atom. So large a change may come from a sharp peak, and is then unreliable.", "r²SCAN+rVV10 can choose the wrong magnetic order in a metal."]}, "run_times": {"this_property": ["The learned potential PET-OMat, first guess at the structure, which DFT may not use (12 atoms): 9 s on 4 vCPUs (AMD EPYC).", "The learned potential PET-OMat, screening and relaxations of candidate slabs, 4 runs (at most 96 atoms): from 27 s (1 face) to 3.4 min (13 faces) on 16 vCPUs, summing to 5.3 min.", "r²SCAN+rVV10 relaxation in a fixed cell, 5 runs (spin-polarised, cell with vacuum): from 73 s (24 atoms, 40 k-points, 4 steps) to 3.8 min (48 atoms, 20 k-points, 5 steps) on 16 vCPUs (AMD EPYC), summing to 10 min.", "r²SCAN+rVV10 single point, 8 runs (spin-polarised): from 36 s (12 atoms, 756 k-points) to 4.9 min (48 atoms, 42 k-points, cell with vacuum) on 16 vCPUs (AMD EPYC), summing to 12 min.", "r²SCAN+rVV10 single point (24 atoms, 84 k-points, spin-polarised, cell with vacuum): 7.7 min on 16 vCPUs (AMD EPYC).", "Together these used 9.6 vCPU-hours.", "These runs were for 5 cuts of its faces together."]}}